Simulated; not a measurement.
{"formula": "Sc2AuZn2", "space_group": "Cm", "property": "optical response and colour of a metal", "method": {"name": "r²SCAN", "program": "dft", "known_error": "In our tests on 21 metals, its reflectance near 633 nm missed the measured one by 4 percentage points in the median, but by 19 to 28 in copper, TiN and AuAl₂, and in an earlier test by 38 in VN."}, "notes": ["The spectrum is that of independent particles, without local fields or spin–orbit coupling. The free electrons' damping isn't calculated, but taken as 0.1 eV. The transitions between bands are smeared by 0.1 eV, and their lifetimes, which would smooth peaks and dips, are left out.", "A reflectance is a flat surface's at normal incidence, and the colour is that of its mirror reflection in daylight. They and ε are means over polarisations. The film is free-standing and has that mean ε, and the sunlight is AM1.5G. The sphere is far smaller than the wavelength, and a value for a range is a mean over photon energy.", "r²SCAN puts the filled d bands of Au too high, so any transitions from them begin too low, in a true metal by some tenths of an eV.", "The lowest plasmon is taken as the first energy at which ε₁ rises through zero with an ε₂ under 2, or under 5 if that zero is sharp. The strongest peak of energy loss can lie far higher. Over 8 eV ε₁ often grazes zero, so the plasmon can be many eV wide, and another zero could have counted. Its energy hasn't been tested against measurement."], "values": {"unscreened_plasma_energy_of_free_electrons_eV": 2.53, "least_unscreened_plasma_energy_over_polarisations_eV": 2.07, "polarisation_of_plasmon_and_onset": "in the direction in which the crystal conducts best", "lowest_plasmon_eV": 12.73, "interband_onset_eV": null, "reflectance_percent": {"450 nm": 47, "550 nm": 52, "633 nm": 58, "650 nm": 59}, "permittivity_at_633_nm": {"ε1": -5.8, "ε2": 15}, "interband_ε2": {"0.5 eV": 81, "0.75 eV": 69, "1 eV": 51, "1.25 eV": 32, "1.5 eV": 24, "2 eV": 14, "3 eV": 10, "5 eV": 7.4}, "plasmonic_quality_−ε1/ε2_at_633_nm": 0.39, "colour_CIELAB": {"L*": 78, "a*": 3, "b*": 6, "C*": 7}, "sunlight_absorbed_by_an_opaque_piece_percent": 39, "daylight_through_a_10_nm_film_percent": 33, "width_of_hyperbolic_range_eV": 0.0, "absorption_of_a_small_sphere_in_water_um2_per_um3": {"400 to 700 nm": 21, "700 to 1350 nm": 5.0}, "mean_interband_ε2_from_800_to_2500_nm": 50}, "structure": {"cell": {"a": 15.845, "b": 4.335, "c": 5.402, "beta": 97.75}, "sites": [["Sc", "2a", 0, 0, 0], ["Sc", "2a", 0.2028, 0, 0.8973], ["Sc", "2a", 0.4367, 0, 0.4258], ["Sc", "2a", 0.6482, 0, 0.3509], ["Au", "2a", 0.2583, 0, 0.417], ["Au", "2a", 0.584, 0, 0.8232], ["Zn", "2a", 0.0533, 0, 0.5161], ["Zn", "2a", 0.3828, 0, 0.909], ["Zn", "2a", 0.8292, 0, 0.1627], ["Zn", "2a", 0.8345, 0, 0.6611]], "relaxed_in": "r²SCAN", "starting_structure": "a calculated one from the Alexandria database"}, "ground_state": {"method": "r²SCAN", "program": "dft", "energy_above_hull_meV_per_atom": 51, "magnetic_order": "none"}, "notes_on_the_results": {"notes": ["The free electrons' plasma energy is 2.53 eV (2.9 at 27° from a, 2.6 along b and 2.1 at 35° from c). The plasmon is given for light polarised in the direction in which the crystal conducts best. That polarisation's ε₁ first rises through zero at 0.21 eV, but with an ε₂ of 197 that is too damped to count as a plasmon. The lowest zero that is sharp, or has little loss, is the plasmon at 12.73 eV.", "For light polarised in the direction in which the crystal conducts best, the ε₂ of the transitions between bands is already over 1 at 0.3 eV, the lowest energy that is looked at, so no onset is given. A clear window, in which it stays under 1 just above the plasmon, is looked for only where the plasmon lies under 5 eV.", "At 633 nm, by axis, ε is −9.6 + 14i along c, −4.0 + 17i perpendicular to the bc plane and −3.8 + 14i along b. Depending on the polarisation, the reflectance runs from 54 to 65%, a contrast of 11 points.", "The absorption of a small sphere of it in water has no strong, clear peak between 0.5 and 5 eV, but rises to 63 μm² per μm³ by 5 eV. The sphere's plasmon needs ε₁ near −3.5 and a small ε₂.", "From 3.54 eV to 4.76 eV, ε₁ is negative for one polarisation and positive for another, and that is the widest of several such stretches. But to count as hyperbolic it has to be larger in size than ε₂ in both, and no such range is 0.05 eV wide. Within that stretch it comes nearest at 4.01 eV, where ε is −0.98 + 7.5i perpendicular to the bc plane and 1.0 + 7.7i along b."]}, "run_times": {"this_property": ["r²SCAN single point with independent-particle optics (10 atoms, 360 k-points, 180-point k-mesh for the optics, 140 bands, k·p interpolation between the k-points): 84 s on 16 vCPUs (Intel Xeon)."]}}